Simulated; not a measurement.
{"formula": "CdAs2", "space_group": "I4_122", "property": "Seebeck coefficient against doping and temperature", "of": {"carriers": "electrons"}, "method": {"name": "Boltzmann equation at a constant relaxation time, on HSE06's bands with spin–orbit coupling, as our own script fitted them to its levels and r²SCAN's", "program": "The DFT code and BoltzTraP2 26.3.1", "known_error": "In our tests on 16 doped crystals with gaps under 1 eV in r²SCAN, it missed 66 measured coefficients by 20 μV/K in the median, and nine in ten by under 70."}, "notes": ["BoltzTraP2 interpolated the bands from 210 k-points that symmetry leaves distinct, and misses further points near the edges by about 1 meV.", "Each mass is that of one parabolic band with as many electrons and the same conductivity or Seebeck coefficient. Those are of the electrons alone, and count the undoped crystal's own among them.", "The values without an axis are for grains of all orientations side by side.", "While one sign of carrier conducts, the coefficient depends on how the relaxation time changes with energy, and not on its length. The second set of values has scattering in proportion to the density of states, which in doped crystals missed measurements by more, nearly always falling short, and sometimes had the wrong sign.", "Doping only moves the Fermi level in the static crystal's bands, which is crude at 10²¹ per cm³. Phonon drag and polarons are left out, and whether the crystal can be so doped or so heated isn't calculated."], "caution": "Some of these results are doubtful; see the notes after them.", "structure": {"cell": {"a": 7.98, "c": 4.693}, "sites": [["Cd", "4a", 0, 0, 0], ["As", "8f", 0.4397, 0.25, 0.125]], "relaxed_in": "r²SCAN+rVV10", "starting_structure": "a calculated one from the Materials Project"}, "values": {"net_doping_per_cm3": [1e+18, 1e+19, 1e+20, 1e+21], "seebeck_coefficient_microvolt_per_K": {"300 K": [-347, -169, -59, null], "600 K": [-456, -265, -109, null], "900 K": [-505, -324, -150, null]}, "seebeck_coefficient_with_scattering_by_density_of_states_microvolt_per_K": {"300 K": [-287, -114, -32, null], "600 K": [-384, -196, -65, null], "900 K": [-440, -252, -94, null]}, "seebeck_coefficient_by_axis_microvolt_per_K": {"a": {"300 K": [-355, -181, -64, null], "600 K": [-474, -283, -117, null], "900 K": [-517, -338, -157, null]}, "c": {"300 K": [-343, -163, -55, null], "600 K": [-446, -255, -103, null], "900 K": [-498, -314, -144, null]}}, "conductivity_over_relaxation_time_1e18_per_ohm_m_s": {"300 K": [0.13, 1.3, 13, null], "600 K": [0.13, 1.3, 13, null], "900 K": [0.13, 1.3, 13, null]}, "conductivity_over_relaxation_time_by_axis_1e18_per_ohm_m_s": {"a": {"300 K": [0.059, 0.6, 8.0, null], "600 K": [0.067, 0.69, 7.9, null], "900 K": [0.075, 0.73, 7.8, null]}, "c": {"300 K": [0.26, 2.6, 23, null], "600 K": [0.25, 2.5, 23, null], "900 K": [0.24, 2.4, 22, null]}}, "undoped_seebeck_coefficient_microvolt_per_K": {"600 K": -403, "900 K": -301}, "undoped_seebeck_coefficient_with_scattering_by_density_of_states_microvolt_per_K": {"600 K": -694, "900 K": -515}, "undoped_seebeck_coefficient_by_axis_microvolt_per_K": {"a": {"600 K": -271, "900 K": -223}, "c": {"600 K": -486, "900 K": -355}}, "undoped_conductivity_over_relaxation_time_1e18_per_ohm_m_s": {"600 K": 0.0006, "900 K": 0.026}, "undoped_conductivity_over_relaxation_time_by_axis_1e18_per_ohm_m_s": {"a": {"600 K": 0.00035, "900 K": 0.016}, "c": {"600 K": 0.0011, "900 K": 0.046}}, "undoped_carriers_of_each_sign_per_cm3": {"600 K": 3500000000000000.0, "900 K": 1.5e+17}, "fermi_level_above_the_conduction_band_bottom_eV": {"300 K": [-0.03, 0.04, 0.22, null], "600 K": [-0.13, 0.0, 0.2, null], "900 K": [-0.25, -0.07, 0.18, null]}, "conductivity_mass_in_electron_masses": {"300 K": [0.22, 0.22, 0.22, null], "600 K": [0.22, 0.22, 0.22, null], "900 K": [0.22, 0.22, 0.22, null]}, "seebeck_mass_in_electron_masses": {"300 K": [0.32, 0.34, 0.43, null], "600 K": [0.37, 0.38, 0.43, null], "900 K": [0.41, 0.41, 0.44, null]}, "highest_power_factor_over_relaxation_time_1e10_W_per_m_K2_s": {"300 K": 4.8, "600 K": 15, "900 K": 29}, "doping_at_that_power_factor_per_cm3": {"300 K": 5e+19, "600 K": 9e+19, "900 K": 2e+20}, "seebeck_coefficient_at_that_power_factor_microvolt_per_K": {"300 K": -84, "600 K": -113, "900 K": -123}, "with_a_coefficient_of_at_least_100_microvolt_per_K": {"highest_power_factor_over_relaxation_time_1e10_W_per_m_K2_s": {"300 K": 4.6}, "doping_at_that_power_factor_per_cm3": {"300 K": 4e+19}, "seebeck_coefficient_at_that_power_factor_microvolt_per_K": {"300 K": -101}}, "gap_of_these_bands_eV": 0.93}, "ground_state": {"method": "r²SCAN+rVV10", "program": "dft", "energy_above_hull_meV_per_atom": 0, "magnetic_order": "none"}, "notes_on_the_results": {"notes": ["The bands are r²SCAN's, corrected by a fit to HSE06's own levels at 39 k-points. Near the edges the fit misses a point that is left out of it by about 3 meV, on average.", "The bands have a gap of 0.93 eV, against a gap of 0.63 eV in r²SCAN with spin–orbit coupling.", "Within 0.3 eV of their bottom, the conduction bands have minima at Γ (one valley) and at a point near k = (0.01, 0, 0.66) (2 valleys, 0.10 eV higher). Here k is in the reciprocal axes of the conventional cell. Valleys with a barrier of under 15 meV between them count as one.", "The undoped crystal's own electrons and holes change the coefficient by 10 μV/K or more up to 10¹⁸ per cm³ at 900 K, and the second set's often at heavier doping and lower temperature too. Those values hang on the gap, and on giving electrons and holes the same relaxation time.", "The undoped values hang on the gap, and the coefficient above all on the assumption that electrons and holes have the same relaxation time. At 600 K they hold only for a perfect crystal, since a real one's defects can outnumber so few carriers. At 300 K the gap is too wide for the sums to give them.", "A null Seebeck coefficient at one doping is where the Fermi level would lie over 0.5 eV beyond the gap, which wasn't calculated.", "The highest power factor is sought among the dopings of 10¹⁷ to 10²¹ per cm³ that give the coefficient the carriers' own sign, and leave the Fermi level within 0.5 eV of the gap. At 300 K its coefficient is under 100 μV/K in size, so the carriers' own conduction of heat would leave a poor thermoelectric.", "The remaining notes are on the crystal's structure and ground state.", "At its size, the gap in r²SCAN+rVV10 is typically 20 to 40% too narrow, by our tests, and can be under half the real one."]}, "run_times": {"this_property": ["r²SCAN single point, 2 runs (6 atoms): 3 s (81 k-points) and 7 s (256 k-points) on 4 vCPUs (AMD EPYC).", "r²SCAN single point with band energies, 2 runs (6 atoms, 160 k-points): 6 s (bands at 6 k-points) and 12 s (bands at 84 k-points) on 4 vCPUs (AMD EPYC).", "r²SCAN+SOC single point with band energies, 5 runs (6 atoms, 160 k-points): from 14 s (bands at 22 k-points) to 48 s (bands at 94 k-points) on 16 vCPUs, summing to 2.3 min.", "r²SCAN+SOC single point with band energies (6 atoms, 160 k-points, bands at 9 k-points): 52 s on 4 vCPUs (Intel Xeon).", "Gaussian-process model of a hybrid's correction to the bands, 3 runs: 1 s each on 4 vCPUs (Intel Xeon), summing to 3 s.", "HSE06+SOC single point with band energies, 2 runs (6 atoms, 45 k-points, light settings): 3.0 min (bands at 12 k-points) and 3.9 min (bands at 18 k-points) on 16 vCPUs (AMD EPYC).", "BoltzTraP2, band interpolation and Boltzmann transport (6 atoms, 10 bands, 210 irreducible k-points): 11 s on 4 vCPUs (Intel Xeon).", "BoltzTraP2, band interpolation and search for valleys (6 atoms, 10 bands, 210 irreducible k-points): 7 s on 4 vCPUs (Intel Xeon).", "Together these used 2.6 vCPU-hours."]}}